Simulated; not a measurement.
{"material": "amorphous Hf₉₀La₁₀ oxide", "nominal_atomic_percent": {"Hf": 30.51, "La": 3.39, "O": 66.1}, "how_its_cells_were_made": "The learned potential PET-MAD-S 1.6 cooled 6 melts of about 100 atoms (starting temperature 4300 to 4500 K) at 94 to 99 K/ps, with its pressure corrected to DFT's, to 45% of their starting temperature, and then to 300 K in a few ps. VASP, in r²SCAN+rVV10 without spin, then relaxed each glass's atoms and volume at 0 K. Springs kept the hot anions from pairing. So fast a quench leaves more disorder than a real glass has, and the composition may really crystallise or unmix.", "cell": "Number 3 of 6. One cell's values scatter about the glass's.", "atoms_in_the_cell": {"Hf": 30, "La": 4, "O": 66}, "structure": {"method": "A learned potential's quench, last relaxed in r²SCAN+rVV10 by our DFT code.", "cubic_cell_side_angstrom": 10.913, "positions_angstrom": {"Hf": [[3.32, 3.33, 4.46], [1.67, 9.05, 9.25], [9.71, 6.0, 1.69], [5.9, 4.63, 2.11], [5.06, 10.84, 3.37], [2.68, 9.13, 5.14], [0.63, 0.66, 5.83], [7.21, 9.08, 9.35], [3.03, 2.87, 1.16], [1.55, 1.25, 9.61], [10.87, 6.38, 9.45], [0.33, 6.42, 5.24], [5.98, 2.01, 5.9], [0.86, 3.74, 7.29], [9.1, 1.04, 7.76], [9.93, 8.83, 7.34], [3.28, 6.75, 7.58], [10.13, 3.26, 10.83], [0.27, 3.4, 3.82], [4.47, 10.68, 10.63], [7.13, 5.22, 10.06], [1.92, 5.94, 1.95], [7.22, 9.03, 1.91], [7.0, 2.04, 0.55], [4.48, 7.32, 0.04], [6.15, 5.22, 6.33], [4.13, 10.55, 7.38], [9.79, 10.72, 10.89], [8.12, 4.79, 4.19], [10.15, 8.77, 3.43]], "La": [[8.53, 1.01, 3.47], [4.19, 3.51, 8.72], [1.56, 0.13, 2.36], [6.79, 8.48, 5.41]], "O": [[10.51, 8.38, 9.37], [4.63, 3.8, 5.99], [2.9, 8.76, 7.52], [7.21, 3.55, 5.57], [8.25, 9.49, 0.2], [9.22, 3.15, 3.91], [9.21, 5.54, 10.6], [0.08, 4.25, 9.16], [7.75, 6.21, 5.69], [4.37, 1.65, 4.39], [4.99, 6.83, 6.5], [6.17, 0.71, 10.28], [7.97, 5.02, 2.12], [4.34, 6.24, 9.26], [8.28, 9.49, 3.72], [2.5, 4.92, 7.38], [0.5, 6.52, 0.57], [6.38, 4.62, 8.26], [8.87, 10.39, 8.98], [7.35, 1.53, 7.29], [0.58, 10.23, 7.8], [2.51, 0.03, 6.09], [7.26, 7.13, 9.5], [10.01, 8.09, 5.36], [2.53, 4.61, 0.51], [4.67, 9.65, 5.62], [3.48, 1.88, 10.34], [1.11, 2.19, 0.44], [10.28, 10.23, 1.99], [10.72, 4.09, 1.75], [9.87, 5.73, 3.77], [5.74, 8.95, 0.29], [3.22, 8.92, 10.67], [10.55, 2.12, 6.92], [10.84, 4.52, 5.69], [10.33, 1.53, 9.55], [0.67, 7.34, 3.07], [6.04, 6.14, 0.71], [3.24, 9.81, 3.38], [8.16, 3.3, 10.28], [0.03, 1.31, 3.98], [6.59, 0.46, 4.75], [6.7, 2.75, 2.41], [1.85, 7.03, 9.17], [5.75, 8.87, 3.23], [8.87, 7.74, 2.08], [0.91, 10.43, 10.69], [6.08, 5.3, 3.97], [4.73, 1.51, 7.42], [3.56, 6.89, 1.73], [2.98, 10.79, 9.08], [4.08, 3.91, 2.62], [1.78, 4.94, 3.79], [2.08, 2.39, 8.13], [5.69, 3.65, 0.08], [0.83, 9.83, 4.47], [5.41, 9.67, 8.66], [2.04, 2.43, 2.88], [2.16, 7.21, 5.6], [9.59, 10.72, 6.22], [7.95, 8.68, 7.44], [6.73, 0.11, 2.01], [1.68, 2.69, 5.45], [4.04, 0.6, 1.57], [10.72, 6.75, 7.36], [9.04, 1.49, 0.91]]}}, "density": {"method": "The volume that VASP's r²SCAN+rVV10 gave after the learned potential's quench.", "known_error": "It was 4% from the measured density (root mean square) in 45 oxide glasses and dense films.", "g_per_cm3": 8.9}, "thermal_conductivity": {"method": "Calculated by the harmonic theory of Allen and Feldman, in r²SCAN+rVV10 without spin, by our plane-wave PAW DFT code. That relaxed the cell's atoms again at its volume, to 0.003 eV/Å, and found its force constants by perturbation theory, at 500 eV and Γ. They were interpolated to 4×4×4 wavevectors, with the long-ranged forces of the Born charges. A mode's diffusivity sums its couplings to the others by the heat flux, and we gave that sum's delta function a Gaussian's standard deviation of 1.1 meV, which is four spacings of the lower half of the modes. The modes have Bose–Einstein statistics, and the structure is frozen at every temperature. Anharmonicity, the long free paths of sound waves, any electrons' heat and a film's interfaces are left out.", "known_error": "It usually reads low, and it failed its check on films. For about 55 bulk oxide glasses at room temperature, it gave a median 0.8 of the measured value, and 0.65 to 1.1 for eight in ten. About a quarter of those were measured as diffusivities, which we multiplied by our own heat capacities. For 19 oxide and nitride films the median was 0.8 too, but that range was 0.5 to 1.6, and it predicted the changes between one laboratory's films no better than assuming none. In–Zn and In–Ga–Zn oxides read 0.45 to 0.75, and no oxide of Hf or Zr could be checked. Other temperatures are nearly unchecked, and the cold values can be much lower still, as Si₃N₄'s was at 100 K.", "at_300_k_w_per_m_k": 0.806, "along_x_y_and_z_at_300_k_w_per_m_k": [0.822, 0.807, 0.788], "by_temperature_w_per_m_k": {"100 K": 0.412, "150 K": 0.558, "200 K": 0.669, "250 K": 0.749, "300 K": 0.806, "400 K": 0.877, "500 K": 0.916, "600 K": 0.94}}, "dielectric_response": {"method": "Perturbation theory in r²SCAN+rVV10 by our DFT code, on a shifted 2×2×2 mesh, with the ions' part from the harmonic modes at Γ. One soft mode can dominate that part in a cell.", "known_error": "These weren't themselves checked against measurements. In 356 oxide cells both constants were a median 2% above those of a method in VASP, whose static constant erred by about 25% against measured oxides. That one was 1.6 to 1.8 times too high for five of nine films with much La or Zr, and only 0.4 to 0.6 of the four highest measured constants, those of Nb₂O₅, SrTa₂O₆, LaLuO₃ and a bismuth borate.", "electronic_dielectric_constant": 4.29, "static_dielectric_constant": 21.0, "mean_born_charges_e": {"Hf": 4.91, "La": 4.29, "O": -2.49}}, "run_times": ["r²SCAN+rVV10 relaxation, perturbation theory with a field and Allen–Feldman sums in our DFT code (100 atoms): 993 s on 16 vCPUs (AMD EPYC)."]}